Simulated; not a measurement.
{"formula": "Na3NpO4(OH)2·6H2O", "space_group": "C2/c", "property": "electronic permittivity and Born charges", "method": {"name": "HSE06 perturbation theory, with the ions held, on the structure from r²SCAN+rVV10", "program": "dft", "known_error": "In our tests of HSE06 on 19 crystals without moments, the electronic permittivity was typically 2% from the measured one, and at worst 35% too low, but no tested crystal was molecular or hydrogen-bonded or had Pa or a heavier actinide."}, "notes": ["The indices and the reflectance, at normal incidence, hold well below the gap and above the vibrations, and the polarisability is by Clausius and Mossotti's relation. A single permittivity is a mean over directions, and the single index and the reflectance follow from the mean electronic permittivity. The principal indices are listed lowest first, and the birefringence is their spread.", "Tensors have x along a and y in the plane of a and b, and a Born tensor is that of the atom at its site's listed position, with a row for each direction of the field. An element's sites are numbered in the structure's order.", "The structure's stability wasn't tested in HSE06.", "The values leave out spin–orbit coupling.", "The remaining notes are on the crystal's structure and ground state.", "Where empty 5f levels set the gap, that in r²SCAN+rVV10 can be far narrower than a hybrid functional's, and we haven't tested it against measurement.", "With spin–orbit coupling a gap in r²SCAN+rVV10 is usually too narrow, so it needn't be nearer the real one than the gap without."], "values": {"electronic_permittivity": 2.47, "refractive_index": 1.57, "principal_refractive_indices": [1.527, 1.569, 1.618], "birefringence": 0.091, "reflectance_below_the_gap": 0.049, "electronic_polarisability_Å3_per_formula_unit": 21.4, "electronic_permittivity_tensor": [[2.34, 0, -0.04], [0, 2.46, 0], [-0.04, 0, 2.61]], "born_charges_e": [{"site": "Na1", "mean": 1.04, "tensor": [[1.08, 0, 0.15], [0, 0.9, 0], [0.3, 0, 1.14]]}, {"site": "Na2", "mean": 1.14, "tensor": [[1.1, -0.06, 0], [0, 1.27, -0.1], [-0.02, 0.01, 1.03]]}, {"site": "Np", "mean": 4.68, "tensor": [[3.87, 0.53, 0.1], [0.43, 4.76, 0], [-0.06, -0.41, 5.4]]}, {"site": "O1", "mean": -1.08, "tensor": [[-1.09, -0.1, 0.06], [-0.3, -1.04, 0.22], [0.05, 0.36, -1.11]]}, {"site": "O2", "mean": -1.47, "tensor": [[-1.85, 0.51, 0.11], [0.55, -1.32, -0.18], [0.03, -0.17, -1.26]]}, {"site": "O3", "mean": -1.08, "tensor": [[-0.76, 0.13, 0.16], [0, -1.09, -0.35], [0.08, -0.25, -1.4]]}, {"site": "O4", "mean": -1.64, "tensor": [[-0.77, 0, -0.17], [-0.04, -0.88, -0.25], [-0.2, -0.22, -3.28]]}, {"site": "O5", "mean": -1.22, "tensor": [[-1.09, -0.08, -0.02], [0, -1.35, 0.28], [0.06, 0.34, -1.21]]}, {"site": "O6", "mean": -1.54, "tensor": [[-1.28, -0.84, 0.21], [-0.84, -2.44, 0.46], [0.28, 0.57, -0.91]]}, {"site": "H1", "mean": 0.44, "tensor": [[0.67, 0.05, 0.11], [-0.05, 0.21, -0.02], [0.14, -0.01, 0.43]]}, {"site": "H2", "mean": 0.6, "tensor": [[0.36, 0.04, 0.1], [0.02, 0.76, 0.31], [0.16, 0.58, 0.69]]}, {"site": "H3", "mean": 0.58, "tensor": [[0.85, 0.15, -0.27], [0.4, 0.35, -0.18], [-0.29, -0.07, 0.55]]}, {"site": "H4", "mean": 0.59, "tensor": [[0.38, -0.09, -0.35], [-0.14, 0.34, 0.19], [-0.28, 0.08, 1.06]]}, {"site": "H5", "mean": 0.63, "tensor": [[0.33, 0.12, 0.01], [-0.1, 1.22, -0.29], [0.09, -0.33, 0.35]]}, {"site": "H6", "mean": 0.63, "tensor": [[0.43, 0.05, -0.12], [0.08, 0.4, -0.24], [-0.37, -0.34, 1.06]]}, {"site": "H7", "mean": 0.57, "tensor": [[0.25, -0.02, 0.03], [0.19, 0.74, 0.51], [0.17, 0.37, 0.72]]}]}, "structure": {"cell": {"a": 12.942, "b": 8.737, "c": 10.919, "beta": 118.07}, "sites": [["Na", "4e", 0, 0.5818, 0.25], ["Na", "8f", 0.1286, 0.1599, 0.3843], ["Np", "4c", 0.25, 0.25, 0], ["O", "8f", 0.0622, 0.0438, 0.1682], ["O", "8f", 0.0962, 0.3795, 0.0048], ["O", "8f", 0.1329, 0.391, 0.272], ["O", "8f", 0.1551, 0.233, 0.8036], ["O", "8f", 0.1562, 0.3267, 0.5623], ["O", "8f", 0.1936, 0.0597, 0.0246], ["H", "8f", 0.0233, 0.333, 0.9903], ["H", "8f", 0.0832, 0.0598, 0.7065], ["H", "8f", 0.0996, 0.0546, 0.1092], ["H", "8f", 0.1349, 0.3827, 0.1833], ["H", "8f", 0.1311, 0.4354, 0.5436], ["H", "8f", 0.1672, 0.3019, 0.6552], ["H", "8f", 0.2035, 0.4463, 0.3361]], "relaxed_in": "r²SCAN+rVV10", "starting_structure": "a calculated one from the Materials Project"}, "ground_state": {"method": "r²SCAN+rVV10", "program": "dft", "energy_above_hull_meV_per_atom": 2, "magnetic_order": "none"}, "notes_on_the_results": {"notes": ["Light that passes straight through the layers has indices of 1.569 and 1.569, which differ by 0.000."]}, "run_times": {"this_property": ["HSE06 single point (60 atoms, 12 k-points): 3.2 min on 16 vCPUs (AMD EPYC).", "HSE06 DFPT permittivity and Born charges with their ground state (60 atoms, 12 k-points): 15 min on 32 vCPUs (AMD EPYC).", "Together these used 8.8 vCPU-hours."]}}